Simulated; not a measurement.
{"formula": "Au2In2Se3S", "space_group": "C2", "property": "dielectric response", "method": {"name": "r²SCAN perturbation theory for the field, and r²SCAN+rVV10 finite displacements for the vibrations, at 0 K", "program": "dft", "known_error": "In our tests against measurements, in r²SCAN, electronic permittivities over 5, in transition metals' compounds, were typically 16% too high (12 crystals), and static ones under 20 in those compounds were 13% off (10, mostly measured at room temperature)."}, "notes": ["The indices and the reflectance, at normal incidence, hold well below the gap and above the vibrations, and the polarisability is by Clausius and Mossotti's relation. A single permittivity is a mean over directions, and the single index and the reflectance follow from the mean electronic permittivity. The principal indices are listed lowest first, and the birefringence is their spread.", "Tensors have x along a and y in the plane of a and b, and a Born tensor is that of the atom at its site's listed position, with a row for each direction of the field. An element's sites are numbered in the structure's order.", "The listed frequencies are harmonic, at Γ and transverse, with each degenerate set given once. Stability away from Γ wasn't calculated.", "The static permittivity is for a cell that keeps its shape, so it leaves out any part from a piezoelectric strain.", "The values leave out spin–orbit coupling.", "The remaining notes are on the crystal's structure and ground state.", "The gap in r²SCAN+rVV10 is typically 20 to 30% too narrow, by our tests.", "With spin–orbit coupling a gap in r²SCAN+rVV10 is usually too narrow, so it needn't be nearer the real one than the gap without."], "caution": "The crystal's structure or ground state is in some doubt; see the notes after the results.", "structure": {"cell": {"a": 12.524, "b": 6.088, "c": 6.197, "beta": 118.8}, "sites": [["Au", "4c", 0.1295, 0, 0.6977], ["In", "4c", 0.1294, 0.489, 0.3454], ["Se", "2a", 0, 0.2223, 0], ["Se", "4c", 0.269, 0.3067, 0.778], ["S", "2b", 0, 0.7012, 0.5]], "relaxed_in": "r²SCAN+rVV10", "starting_structure": "a calculated one from the Open Quantum Materials Database"}, "values": {"static_permittivity": 12.7, "electronic_permittivity": 7.97, "ionic_permittivity": 4.69, "refractive_index": 2.82, "principal_refractive_indices": [2.78, 2.809, 2.877], "birefringence": 0.097, "reflectance_below_the_gap": 0.227, "electronic_polarisability_Å3_per_formula_unit": 34.5, "static_permittivity_tensor": [[17.1, 0, -0.3], [0, 10.4, 0], [-0.3, 0, 10.5]], "electronic_permittivity_tensor": [[7.74, 0, 0.09], [0, 7.89, 0], [0.09, 0, 8.26]], "born_charges_e": [{"site": "Au", "mean": 0.53, "tensor": [[0.25, 0.26, 0.03], [0.14, 0.65, 0.28], [-0.06, 0.31, 0.69]]}, {"site": "In", "mean": 2.99, "tensor": [[3.32, 0.12, -0.25], [-0.25, 2.92, -0.32], [0.12, 0.5, 2.74]]}, {"site": "Se1", "mean": -2.0, "tensor": [[-1.43, 0, 0.01], [0, -1.8, 0], [-0.29, 0, -2.78]]}, {"site": "Se2", "mean": -1.55, "tensor": [[-1.56, 0.4, -0.05], [0.49, -1.73, 0.47], [-0.03, 0.46, -1.34]]}, {"site": "S", "mean": -1.96, "tensor": [[-2.6, 0, 0.53], [0, -1.89, 0], [0.21, 0, -1.39]]}], "infrared_active_frequencies_cm-1": [45, 46, 50, 57, 63, 65, 71, 76, 90, 102, 159, 172, 190, 191, 212, 216, 222, 223, 248, 307, 337], "permittivity_that_each_adds": [0.05, 1.2, 0.01, 0.64, 0.03, 0.01, 0.75, 0.07, 0.03, 0.13, 0.04, 0.26, 0.2, 0.32, 0.18, 0.05, 0.11, 0.24, 0.08, 0.2, 0.08], "other_optical_frequencies_cm-1": [], "highest_polar_longitudinal_frequency_cm-1": 343}, "ground_state": {"method": "r²SCAN+rVV10", "program": "dft", "energy_above_hull_meV_per_atom": 67, "magnetic_order": "none"}, "notes_on_the_results": {"notes": ["Of the 4.69 that the ions add to the mean permittivity, 1.20 comes from the vibration at 46 cm⁻¹ (kinetic energy 42% Au, 32% In and 22% Se), 0.75 from that at 71 cm⁻¹ (88% Se) and 0.64 from that at 57 cm⁻¹ (51% In and 38% Au). The polar vibrations' mean frequency, weighted by what each adds and taken over inverse squares, is 68 cm⁻¹.", "The lowest optical vibration's kinetic energy is 96% Au, and the highest one's 91% S.", "The remaining notes are on the crystal's structure and ground state.", "The crystal's relaxation moved far from the starting structure."]}, "run_times": {"this_property": ["r²SCAN+rVV10 finite-difference Γ-point phonons with their ground state (8 atoms, 72 k-points): 43 s on 16 vCPUs (AMD EPYC).", "r²SCAN DFPT permittivity and Born charges with their ground state (8 atoms, 72 k-points, further k-points of its own for the field's response): 70 s on 16 vCPUs (Intel Xeon).", "Together these used 30 vCPU-minutes."]}}